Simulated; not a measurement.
{"formula": "NaSi3BO8", "space_group": "P-1", "property": "relaxed structure and formation energy", "method": {"name": "r²SCAN", "program": "dft", "known_error": "On oxides and halides in our tests, it missed measured formation enthalpies by 0.07 eV per atom and volumes by 1% on average. Its competing phases and elements may have used any of our builds. Put on one zero, their energies agreed within 0.13 meV per atom in nine of ten, but about one magnetic run in fifty ended in another state."}, "notes": ["A learned potential took the relaxation's first steps, and DFT finished it. No distortion of lower symmetry was looked for, except any that an order of spins or orbitals brings, so the crystal may be unstable against one.", "The hull is built from a list of measured and predicted phases of these elements, in the same method. Most of those were relaxed by a learned potential and then loosely by DFT, which in a few left the potential's cell as it was.", "A label such as Si1 counts that element's sites, in the structure's order.", "The formation energy is relative to bcc Na, diamond Si, α-rhombohedral B and O₂ molecules.", "Our list of phases has no other structure of this formula, so none was compared.", "The gap in r²SCAN is typically 20 to 30% too narrow, by our tests."], "structure": {"cell": {"a": 6.818, "b": 7.194, "c": 7.441, "alpha": 115.37, "beta": 100.68, "gamma": 107.03}, "sites": [["Na", "2i", 0.1322, 0.2629, 0.2483], ["Si", "2i", 0.2096, 0.8161, 0.1964], ["Si", "2i", 0.3192, 0.8028, 0.6009], ["Si", "2i", 0.3541, 0.5471, 0.8192], ["B", "2i", 0.2216, 0.173, 0.8523], ["O", "2i", 0.0035, 0.143, 0.8722], ["O", "2i", 0.2035, 0.7085, 0.3491], ["O", "2i", 0.2119, 0.9427, 0.7492], ["O", "2i", 0.2349, 0.6506, 0.982], ["O", "2i", 0.2721, 0.2801, 0.7303], ["O", "2i", 0.2748, 0.571, 0.6101], ["O", "2i", 0.3827, 0.3103, 0.0735], ["O", "2i", 0.4181, 0.0619, 0.3256]], "relaxed_in": "r²SCAN", "before_relaxation": {"source": "a measured one from the Crystallography Open Database", "space_group": "P-1", "cell": {"a": 6.808, "b": 7.206, "c": 7.439, "alpha": 115.3, "beta": 100.71, "gamma": 106.94}, "sites": [["Na", "2i", 0.133, 0.2657, 0.2507], ["Si", "2i", 0.2097, 0.8155, 0.1962], ["Si", "2i", 0.3203, 0.8046, 0.601], ["Si", "2i", 0.3544, 0.5492, 0.8202], ["B", "2i", 0.2215, 0.1737, 0.8505], ["O", "2i", 0.0037, 0.144, 0.8714], ["O", "2i", 0.206, 0.7088, 0.3492], ["O", "2i", 0.2116, 0.9438, 0.746], ["O", "2i", 0.2336, 0.651, 0.9812], ["O", "2i", 0.2733, 0.2833, 0.7303], ["O", "2i", 0.2757, 0.5744, 0.6118], ["O", "2i", 0.3829, 0.309, 0.0718], ["O", "2i", 0.4171, 0.0601, 0.3241]]}}, "values": {"formation_energy_eV_per_atom": -2.863, "energy_above_hull_meV_per_atom": 0, "cohesive_energy_eV_per_atom": 6.25, "band_gap_eV": 6.0, "gap_is_direct": false, "least_direct_gap_eV": 6.11, "density_g_per_cm3": 2.78, "volume_Å3_per_atom": 11.31, "magnetic_order": "none", "dimensions_of_bonding": 3, "is_polar": false, "nearest_neighbours_Å": {"B–O": 1.45, "Si–O": 1.59, "Na–O": 2.36}, "neighbours": {"Na": "7 O (5 at 2.36 to 2.46 and 2 at 2.82 to 2.86 Å) [1 more O at 3.13 Å]", "Si1, Si2 and Si3": "4 O at 1.59 to 1.65 Å [SiO₄ tetrahedron, angles 103 to 115°]", "B": "4 O (1 at 1.45, 1 at 1.47 and 2 at 1.48 Å)", "O1": "1 B at 1.48 Å, 1 Si at 1.60 Å (B–O–Si 143°) and 2 Na at 2.43 and 2.46 Å", "O2 and O8": "2 Si at 1.62 to 1.63 Å (136 to 146° apart) and 1 Na at 2.82 to 2.86 Å", "O3 and O7": "1 B at 1.47 to 1.48 Å, 1 Si at 1.59 to 1.61 Å (B–O–Si 135 to 139°) and 1 Na at 2.36 to 2.39 Å", "O4": "2 Si at 1.61 and 1.62 Å (159° apart)", "O5": "1 B at 1.45 Å and 1 Si at 1.61 Å (B–O–Si 125°)", "O6": "2 Si at 1.64 and 1.65 Å (128° apart) and 1 Na at 2.40 Å"}, "shortest_distances_of_other_pairs_Å": {"Na–B": 2.96, "Si–Si": 2.96, "Na–Si": 3.27, "Na–Na": 3.57}, "lowest_mixture_of_other_formulas": [{"formula": "NaSiBO4", "space_group": "P2_1/c", "share_of_atoms": 0.538, "formation_energy_eV_per_atom": -2.726}, {"formula": "SiO2", "space_group": "P3_221", "share_of_atoms": 0.462, "formation_energy_eV_per_atom": -3.021, "structure_is_from": "the Materials Project"}], "energy_above_that_mixture_meV_per_atom": 0}, "measured": ["Measured at an unlisted temperature: a = 6.808 Å, b = 7.206 Å, c = 7.439 Å, α = 115.30°, β = 100.71° and γ = 106.94° (Fleet, American Mineralogist 77, 76, 1992; COD 9001401). The relaxed volume is 0.1% smaller. In the measured cell, the relaxed fractional coordinates put every atom within 0.03 Å of its measured place.", "Measured: density 2.77 g/cm³ (reedmergnerite, calculated from unit cell, X-ray).", "Measured: density 2.77 g/cm³ (reedmergnerite, from X-ray cell).", "Measured: density 2.78 g/cm³ (reedmergnerite, measured specific gravity).", "Measured: volume 11.33 Å³/atom (diffraction)."], "notes_on_the_results": {"notes": ["Through its 7 O, Na shares edges with 1 Na, 2 Si and 2 B, and corners with 6 Si. Through their 4 O, Si1 and Si2 each share an edge with 1 Na, and corners with 2 Na, 3 Si (Si–O–Si 128 to 159°) and 1 B. Through its 4 O, Si3 shares corners with 2 Na, 2 Si (Si–O–Si 128 to 159°) and 2 B. Through its 4 O, B shares edges with 2 Na, and corners with 4 Si.", "The relaxed crystal is itself among the listed phases, one from the Materials Project, and the Materials Project or the COD lists a sample in its space group.", "No moments survive from a start with parallel spins.", "The band gap is indirect, from the zone-boundary point k = (0.5, −0.5, 0) to Γ. The least direct gap lies at Γ. Here k is in the reciprocal axes of the conventional cell."]}, "run_times": {"relaxation_and_ground_state": ["The learned potential PET-MAD, first guess at the structure, which DFT may not use (26 atoms): 19 s on 4 vCPUs (Intel Xeon).", "r²SCAN single point, 2 runs (26 atoms): 11 s (36 k-points, spin-polarised) and 14 s (150 k-points) on 16 vCPUs (Intel Xeon).", "r²SCAN relaxation (26 atoms, 36 k-points, 4 steps): 8 s on 16 vCPUs (Intel Xeon).", "r²SCAN single point with band energies, 2 runs (26 atoms, 36 k-points): 6 s (bands at 29 k-points) and 18 s (bands at 154 k-points) on 16 vCPUs (Intel Xeon).", "Together these used 16 vCPU-minutes."]}}